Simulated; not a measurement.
{"formula": "Ti3NiPd2", "space_group": "Cmmm", "property": "altermagnetism and spin splitting", "method": {"name": "r²SCAN", "program": "dft", "known_error": "Its classing of a given order agreed with a second analysis for all 137 antiferromagnets in our tests, so it is as sure as the calculated order and structure."}, "notes": ["In the calculated order, spins are parallel out to 2.84 Å, and opposed in all of the Ti2–Ti2 pairs at 3.53 Å and in all of the Ti1–Ti1 pairs at 3.67 Å. An element's sites are numbered as they come in the structure. The real crystal's pattern can be another.", "The remaining notes are on the crystal's structure and ground state.", "r²SCAN can give a metal moments that are too large, or that the real one lacks, and can choose the wrong order."], "caution": "The crystal's structure or ground state is in some doubt; see the notes after the results.", "values": {"is_altermagnet": false, "largest_spin_moment_within_a_sphere_μB": 0.55}, "structure": {"cell": {"a": 3.966, "b": 11.933, "c": 7.48}, "sites": [["Ti", "4k", 0, 0, 0.2451], ["Ti", "8n", 0, 0.3299, 0.236], ["Ni", "4i", 0, 0.1677, 0], ["Pd", "2b", 0.5, 0, 0], ["Pd", "2c", 0.5, 0, 0.5], ["Pd", "4j", 0, 0.1669, 0.5]], "relaxed_in": "r²SCAN", "starting_structure": "a calculated one from the Alexandria database"}, "ground_state": {"method": "r²SCAN", "program": "dft", "energy_above_hull_meV_per_atom": 50, "magnetic_order": "antiferromagnetic", "kind_of_order_is_decided_in_this_method": false}, "notes_on_the_results": {"notes": ["It isn't an altermagnet, since an inversion takes one spin's atoms to the other's, which makes the two spins' bands the same at every k-point. None of the orders that were searched is one.", "The remaining notes are on the crystal's structure and ground state.", "The magnetic order is undecided, since the lowest states are too close to rank with confidence."]}}